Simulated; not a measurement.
{"material": "Pm-3m Ni₃Si(100) on Cmcm HfTe₅(010)", "family": "joints between two conductors", "design": {"substrate": "HfTe5", "film": "Ni3Si", "fit": 1}, "method": "One abrupt interface between two stoichiometric slabs in vacuum, at 0 K, with the film strained to the substrate. Indices are on the axes of each space group's standard setting. Each crystal was relaxed beforehand in r²SCAN+rVV10 in VASP. The learned potential PET-MAD ranked its faces and endings, and with D3 chose the arrangement, and but for magnetic metals and some other magnets set the film's thinning and inner displacements and each slab's far face, which DFT holds as they are. r²SCAN+rVV10 in our DFT code (PAW, 480 eV, dipole correction) relaxed up to 6 Å on each side of the interface, and the same atoms of each slab alone, for up to three pairs of endings. The values are those of the pair with the highest work of separation less the cost of its two cuts, which is the potential's less what the bare slabs gain in DFT.", "check_against_measurements": {"summary": "The works were compared with published values for 30 pairs. The 6 pairs of solid elements, whose values rest on estimated surface energies, were 0.27 J/m² off (root mean square), but the 24 of a metal on a carbide, nitride or boride, mostly measured as liquid drops and then raised by 28% (the median by which the solid metals' calculated surface energies exceed their liquids' measured surface tensions), were 1.3 J/m² too high on average, and their differences hardly beat predicting none (1.15 against 1.26 J/m²). The work functions of 41 faces, nearly all of elements, were 0.31 eV off, and 0.11 eV too low on average. Works between other compounds, and the distance, are unchecked. About a fifth of the library was added after this comparison: most of its magnets, ordered alloys and semimetals, every crystal of over 24 atoms, and those with Pr, Nd or a noble gas.", "properties": {"work of separation": {"bar": "missed, with an error in a change of 1.18 J/m², against a bar of 0.45 and 1.44 for predicting no change", "least_change_taken_as_resolved": "1.45 J/m²"}, "contact potential": {"bar": "missed, with an error in a change of 0.41 eV, against a bar of 0.30 and 0.82 for predicting no change", "least_change_taken_as_resolved": "0.45 eV"}}}, "warnings": ["Nothing tests how far the two crystals would react in time, or whether this interface could be grown. Other faces, endings or oxygen contents can give very different values."], "caution": "Some of these results are doubtful; see the notes after them.", "substrate": {"formula": "HfTe5", "space_group": "Cmcm", "lattice_lengths_A": [3.994, 14.745, 13.71], "face": "(010)", "cells_in_the_ending": 1, "outer_planes_before_relaxing": "Te₂, HfTe at 1.5 Å, Te₂ at 2.1 Å", "on_the_relaxed_bare_face": "each element's outermost atom lies at a depth of 0.0 Å for Te and 1.7 Å for Hf", "bare_work_function_eV": 4.52}, "film": {"formula": "Ni3Si", "space_group": "Pm-3m", "lattice_lengths_A": [3.458, 3.458, 3.458], "face": "(100)", "cells_in_the_ending": 1, "outer_planes_before_relaxing": "Ni₂, NiSi at 1.7 Å", "on_the_relaxed_bare_face": "each element's outermost atom lies at a depth of 0.0 Å for Ni and 1.6 Å for Si", "note": "The lattice lengths are the unstrained crystal's, and the bare levels the strained film's.", "bare_work_function_eV": 5.0}, "fit": "9 cells of Ni₃Si(100) on 2 of HfTe₅(010), with [012] along [100], in 109.5 Å² and 192 atoms; the film is strained by +4.7% and −2.8% in the plane and −1.0% along its normal", "values": {"work_of_separation_J_per_m2": 1.73, "shortest_distance_across_A": 2.35, "contact_potential_eV": 0.48}, "standard_errors": {"contact_potential_eV": 0.06}, "definitions": {"work_of_separation_J_per_m2": "The energy to part the interface into two relaxed slabs, with the film still strained.", "shortest_distance_across_A": "The shortest distance between an atom of the substrate and one of the film.", "contact_potential_eV": "The film's work function less the substrate's, on the bare faces that join.", "standard_errors": "Rough allowances for tied endings, a field in a slab, charge in r²SCAN's bands or a semimetal's gap on the k-mesh. They aren't statistical, and leave out the method's own error."}, "search": ["the learned potential PET-MAD, with D3's dispersion, relaxed 32 placings of 2 pairs of endings, and has a work of separation of 1.78 J/m² for this one", "HfTe₅ ends, before relaxing and in one cell of its face, in Te₂, HfTe at 1.5 Å, Te₂ at 2.1 Å", "Ni₃Si ends, before relaxing and in one cell of its face, in Ni₂, NiSi at 1.7 Å"], "other_endings": ["in the same DFT with Ni₃Si ending in NiSi, Ni₂ at 1.7 Å, which ranks 0.92 J/m² behind: contact potential −0.05 eV and work of separation 0.80 J/m², with a bare work function of 4.47 eV for Ni₃Si and Ni–Te nearest across (its joined cell's furthest atom, of Te, moved 1.23 Å; less sure, for a rearranged joined cell)"], "bonding": "shortest distance across 2.35 Å (Ni–Te, the film's atom first); contacts within 1.17 times their covalent radii and 0.7 Å of both atoms' shortest: Ni–Te 24.7 per nm² at 2.35–2.75 Å, Ni–Hf 1.8 per nm² at 3.09–3.15 Å", "structure": {"cell_A": [[-7.989, 0.0, 0.0], [-3.994, -13.71, 0.0], [0.0, 0.0, 40.32]], "symbols": "Te Te Te Hf Te Te Te Te Hf Te Te Te Te Te Te Hf Te Te Te Te Hf Te Te Te Te Te Te Hf Te Te Te Te Hf Te Te Te Te Te Te Hf Te Te Te Te Hf Te Te Te Ni Si Ni Ni Ni Si Ni Ni Ni Si Ni Ni Ni Si Ni Ni Ni Si Ni Ni Ni Si Ni Ni Ni Si Ni Ni Ni Si Ni Ni Ni Si Ni Ni Ni Si Ni Ni Ni Si Ni Ni Ni Si Ni Ni Ni Si Ni Ni Ni Si Ni Ni Ni Si Ni Ni Ni Si Ni Ni Ni Si Ni Ni Ni Si Ni Ni Ni Si Ni Ni Ni Si Ni Ni Ni Si Ni Ni Ni Si Ni Ni Ni Si Ni Ni Ni Si Ni Ni Ni Si Ni Ni Ni Si Ni Ni Ni Si Ni Ni Ni Si Ni Ni Ni Si Ni Ni Ni Si Ni Ni Ni Si Ni Ni Ni Si Ni Ni Ni Si Ni Ni Ni Si Ni Ni Ni Si Ni Ni Ni Si Ni Ni", "substrate_atoms": 48, "positions_from_the_learned_potential_A": [[-5.99, -11.67, 7.33], [-6.0, -8.91, 7.32], [-4.0, -3.42, 8.66], [-4.0, -10.28, 9.01], [-6.0, -5.98, 9.36], [-6.0, -0.87, 9.36], [-4.0, -7.74, 10.55], [-4.0, -12.82, 10.55], [-5.99, -3.43, 10.86], [-6.0, -10.27, 11.2], [-7.99, -2.05, 12.55], [-7.99, -4.81, 12.55], [-3.99, -11.66, 14.65], [-3.99, -8.9, 14.65], [-6.17, -4.07, 15.87], [-6.01, -10.44, 16.31], [-8.27, -6.2, 16.51], [-7.93, -1.18, 16.14], [-5.72, -8.56, 18.53], [-6.15, -13.29, 16.87], [-8.17, -3.54, 18.0], [-7.86, -11.1, 18.72], [-6.08, -1.95, 19.21], [-6.3, -5.43, 19.35], [-9.99, -11.67, 7.33], [-9.99, -8.91, 7.32], [-7.99, -3.42, 8.66], [-7.99, -10.28, 9.01], [-2.0, -5.98, 9.36], [-2.01, -0.87, 9.36], [-8.0, -7.74, 10.55], [-7.99, -12.82, 10.55], [-2.0, -3.43, 10.86], [-9.99, -10.27, 11.2], [-3.99, -2.05, 12.55], [-3.99, -4.81, 12.55], [-7.99, -11.66, 14.65], [-7.99, -8.9, 14.65], [-2.17, -3.99, 15.84], [-9.96, -10.33, 16.27], [-3.96, -6.62, 16.96], [-4.25, -1.89, 16.01], [-10.4, -9.08, 19.05], [-9.92, -12.95, 17.39], [-4.15, -3.86, 18.13], [-4.26, -12.2, 19.26], [-2.2, -1.75, 19.18], [-2.0, -5.38, 19.38], [-3.18, -6.92, 33.0], [-8.73, -6.16, 32.87], [-2.29, -5.4, 31.27], [-9.62, -7.69, 31.27], [-3.18, -6.92, 29.56], [-8.73, -6.16, 29.54], [-2.29, -5.4, 27.86], [-9.62, -7.68, 27.86], [-3.18, -6.92, 26.15], [-8.73, -6.16, 26.15], [-2.32, -5.43, 24.31], [-9.64, -7.7, 24.42], [-3.39, -7.25, 22.73], [-8.58, -6.21, 22.78], [-2.35, -5.48, 21.71], [-9.64, -7.62, 20.92], [-4.96, -9.97, 33.0], [-10.5, -9.21, 32.87], [-4.07, -8.45, 31.27], [-3.4, -10.73, 31.27], [-4.96, -9.97, 29.56], [-10.5, -9.21, 29.54], [-4.07, -8.45, 27.86], [-3.4, -10.73, 27.86], [-4.96, -9.97, 26.15], [-10.51, -9.21, 26.15], [-4.11, -8.47, 24.55], [-3.38, -10.72, 24.42], [-4.83, -9.85, 22.69], [-10.41, -9.23, 22.64], [-4.23, -8.43, 20.68], [-3.31, -10.66, 20.94], [-8.06, -8.45, 33.0], [-5.62, -7.69, 32.87], [-7.17, -6.92, 31.27], [-6.51, -9.21, 31.27], [-8.07, -8.45, 29.56], [-5.62, -7.68, 29.54], [-7.18, -6.92, 27.86], [-6.51, -9.21, 27.86], [-8.06, -8.45, 26.15], [-5.62, -7.68, 26.15], [-7.17, -6.95, 24.44], [-6.51, -9.21, 24.4], [-8.11, -8.49, 22.69], [-5.68, -7.71, 22.65], [-7.18, -7.0, 21.07], [-6.52, -9.26, 20.98], [-6.73, -13.02, 33.0], [-4.29, -12.26, 32.87], [-5.84, -11.49, 31.27], [-1.19, -0.07, 31.27], [-6.73, -13.02, 29.56], [-4.29, -12.25, 29.54], [-5.84, -11.49, 27.86], [-1.18, -0.07, 27.86], [-6.73, -13.02, 26.15], [-4.29, -12.25, 26.15], [-5.82, -11.46, 24.4], [-1.21, -0.04, 24.52], [-6.68, -13.03, 22.75], [-4.26, -12.2, 22.74], [-5.76, -11.48, 21.14], [-1.24, -0.09, 20.92], [-9.84, -11.49, 33.0], [-7.4, -10.73, 32.87], [-8.95, -9.97, 31.27], [-8.29, -12.26, 31.27], [-9.84, -11.49, 29.56], [-7.39, -10.73, 29.54], [-8.95, -9.97, 27.86], [-8.29, -12.25, 27.86], [-9.84, -11.49, 26.15], [-7.4, -10.73, 26.15], [-8.94, -9.97, 24.45], [-8.26, -12.24, 24.45], [-9.77, -11.44, 22.7], [-7.4, -10.73, 22.68], [-8.88, -9.96, 20.85], [-8.17, -12.25, 21.01], [-4.51, -2.35, 33.0], [-2.07, -1.59, 32.87], [-3.62, -0.83, 31.27], [-2.96, -3.12, 31.27], [-4.51, -2.35, 29.56], [-2.07, -1.59, 29.54], [-3.63, -0.83, 27.86], [-2.96, -3.11, 27.86], [-4.51, -2.35, 26.15], [-2.07, -1.59, 26.15], [-3.61, -0.83, 24.47], [-2.93, -3.12, 24.5], [-4.36, -2.41, 22.79], [-2.08, -1.59, 22.7], [-3.61, -0.9, 21.1], [-2.96, -3.31, 20.97], [-7.62, -0.83, 33.0], [-5.18, -0.07, 32.87], [-10.72, -13.02, 31.27], [-6.07, -1.59, 31.27], [-7.62, -0.83, 29.56], [-5.18, -0.07, 29.54], [-10.73, -13.02, 27.86], [-6.07, -1.59, 27.86], [-7.62, -0.83, 26.15], [-5.18, -0.07, 26.15], [-10.72, -13.01, 24.4], [-6.06, -1.56, 24.33], [-7.86, -0.81, 22.78], [-9.0, -13.65, 22.73], [-10.76, -13.0, 21.17], [-6.06, -1.49, 21.53], [-6.29, -5.4, 33.0], [-3.85, -4.64, 32.87], [-5.4, -3.88, 31.27], [-4.74, -6.16, 31.27], [-6.29, -5.4, 29.56], [-3.84, -4.64, 29.54], [-5.4, -3.88, 27.86], [-4.74, -6.16, 27.86], [-6.29, -5.4, 26.15], [-3.85, -4.64, 26.15], [-5.43, -3.86, 24.47], [-4.76, -6.18, 24.43], [-6.35, -5.35, 22.73], [-4.04, -4.62, 22.8], [-5.47, -3.76, 21.01], [-4.71, -6.11, 21.13], [-1.4, -3.88, 33.0], [-6.95, -3.12, 32.87], [-8.51, -2.35, 31.27], [-7.84, -4.64, 31.27], [-1.41, -3.88, 29.56], [-6.95, -3.11, 29.54], [-8.51, -2.35, 27.86], [-7.84, -4.64, 27.86], [-1.41, -3.88, 26.15], [-6.95, -3.11, 26.15], [-8.49, -2.33, 24.52], [-7.87, -4.65, 24.48], [-1.31, -3.7, 22.77], [-7.04, -3.13, 22.75], [-8.34, -2.36, 20.87], [-8.02, -4.7, 20.98]], "relaxed_positions_A": [[-5.99, -11.67, 7.33], [-6.0, -8.91, 7.32], [-4.0, -3.42, 8.66], [-4.0, -10.28, 9.01], [-6.0, -5.98, 9.36], [-6.0, -0.87, 9.36], [-4.0, -7.74, 10.55], [-4.0, -12.82, 10.55], [-5.99, -3.43, 10.86], [-6.0, -10.27, 11.2], [-7.99, -2.05, 12.55], [-7.99, -4.81, 12.55], [-3.99, -11.66, 14.65], [-3.99, -8.9, 14.65], [-6.16, -3.98, 15.87], [-6.01, -10.42, 16.29], [-8.29, -6.23, 16.58], [-7.97, -1.19, 16.18], [-5.75, -8.65, 18.62], [-6.13, -13.24, 16.99], [-8.13, -3.55, 18.0], [-7.92, -11.1, 18.72], [-6.05, -1.95, 19.3], [-6.27, -5.43, 19.39], [-9.99, -11.67, 7.33], [-9.99, -8.91, 7.32], [-7.99, -3.42, 8.66], [-7.99, -10.28, 9.01], [-2.0, -5.98, 9.36], [-2.01, -0.87, 9.36], [-8.0, -7.74, 10.55], [-7.99, -12.82, 10.55], [-2.0, -3.43, 10.86], [-9.99, -10.27, 11.2], [-3.99, -2.05, 12.55], [-3.99, -4.81, 12.55], [-7.99, -11.66, 14.65], [-7.99, -8.9, 14.65], [-2.11, -4.03, 15.88], [-9.96, -10.35, 16.28], [-4.08, -6.57, 16.94], [-4.21, -1.8, 16.07], [-10.41, -9.09, 19.08], [-9.92, -12.96, 17.43], [-4.13, -3.84, 18.1], [-4.22, -12.17, 19.34], [-2.17, -1.82, 19.25], [-2.06, -5.37, 19.46], [-3.18, -6.93, 33.07], [-8.73, -6.17, 32.94], [-2.29, -5.41, 31.34], [-9.62, -7.7, 31.34], [-3.19, -6.93, 29.63], [-8.73, -6.17, 29.61], [-2.3, -5.41, 27.93], [-9.62, -7.7, 27.93], [-3.18, -6.93, 26.22], [-8.73, -6.17, 26.22], [-2.33, -5.44, 24.34], [-9.64, -7.71, 24.47], [-3.43, -7.28, 22.76], [-8.57, -6.24, 22.82], [-2.35, -5.5, 21.79], [-9.63, -7.63, 20.97], [-4.96, -9.98, 33.07], [-10.51, -9.22, 32.94], [-4.07, -8.46, 31.34], [-3.41, -10.74, 31.34], [-4.96, -9.98, 29.63], [-10.5, -9.22, 29.61], [-4.07, -8.46, 27.93], [-3.41, -10.74, 27.93], [-4.96, -9.98, 26.22], [-10.51, -9.22, 26.22], [-4.1, -8.49, 24.63], [-3.38, -10.74, 24.49], [-4.8, -9.83, 22.75], [-10.38, -9.23, 22.7], [-4.25, -8.41, 20.7], [-3.29, -10.64, 21.02], [-8.06, -8.46, 33.07], [-5.62, -7.7, 32.94], [-7.18, -6.93, 31.34], [-6.51, -9.22, 31.34], [-8.07, -8.46, 29.63], [-5.62, -7.69, 29.61], [-7.18, -6.93, 27.93], [-6.51, -9.22, 27.93], [-8.07, -8.46, 26.22], [-5.63, -7.7, 26.22], [-7.17, -6.95, 24.5], [-6.51, -9.22, 24.45], [-8.1, -8.5, 22.74], [-5.69, -7.71, 22.71], [-7.17, -7.04, 21.08], [-6.52, -9.29, 21.04], [-6.73, -13.03, 33.07], [-4.29, -12.27, 32.94], [-5.84, -11.5, 31.34], [-1.19, -0.08, 31.34], [-6.74, -13.03, 29.63], [-4.29, -12.26, 29.61], [-5.85, -11.5, 27.93], [-1.19, -0.08, 27.93], [-6.74, -13.03, 26.22], [-4.29, -12.27, 26.22], [-5.82, -11.47, 24.44], [-1.2, -0.05, 24.6], [-6.64, -13.08, 22.78], [-4.24, -12.2, 22.79], [-5.75, -11.48, 21.21], [-1.24, -0.1, 20.91], [-9.84, -11.5, 33.07], [-7.4, -10.74, 32.94], [-8.95, -9.98, 31.34], [-8.29, -12.27, 31.34], [-9.84, -11.5, 29.63], [-7.4, -10.74, 29.61], [-8.95, -9.98, 27.93], [-8.29, -12.27, 27.93], [-9.84, -11.5, 26.22], [-7.4, -10.74, 26.22], [-8.94, -9.98, 24.51], [-8.25, -12.25, 24.5], [-9.78, -11.46, 22.75], [-7.41, -10.76, 22.74], [-8.87, -9.94, 20.89], [-8.15, -12.24, 21.05], [-4.51, -2.36, 33.07], [-2.07, -1.6, 32.94], [-3.63, -0.84, 31.34], [-2.96, -3.13, 31.34], [-4.52, -2.36, 29.63], [-2.07, -1.6, 29.61], [-3.63, -0.84, 27.93], [-2.96, -3.13, 27.93], [-4.52, -2.36, 26.22], [-2.07, -1.6, 26.22], [-3.62, -0.84, 24.53], [-2.92, -3.14, 24.57], [-4.35, -2.44, 22.86], [-2.13, -1.62, 22.77], [-3.63, -0.93, 21.12], [-3.03, -3.34, 21.01], [-7.62, -0.84, 33.07], [-5.18, -0.08, 32.94], [-10.73, -13.03, 31.34], [-6.07, -1.6, 31.34], [-7.62, -0.84, 29.63], [-5.18, -0.08, 29.61], [-10.73, -13.03, 27.93], [-6.07, -1.6, 27.93], [-7.62, -0.84, 26.22], [-5.18, -0.08, 26.22], [-10.71, -13.03, 24.45], [-6.07, -1.58, 24.35], [-7.94, -0.82, 22.8], [-8.96, -13.64, 22.77], [-10.76, -13.02, 21.22], [-6.06, -1.48, 21.63], [-6.29, -5.41, 33.07], [-3.85, -4.65, 32.94], [-5.4, -3.89, 31.34], [-4.74, -6.17, 31.34], [-6.29, -5.41, 29.63], [-3.85, -4.65, 29.61], [-5.4, -3.89, 27.93], [-4.74, -6.17, 27.93], [-6.29, -5.41, 26.22], [-3.85, -4.65, 26.22], [-5.44, -3.88, 24.53], [-4.76, -6.19, 24.48], [-6.37, -5.37, 22.77], [-4.06, -4.64, 22.85], [-5.56, -3.76, 21.09], [-4.69, -6.08, 21.15], [-1.41, -3.89, 33.07], [-6.96, -3.13, 32.94], [-8.51, -2.36, 31.34], [-7.85, -4.65, 31.34], [-1.41, -3.89, 29.63], [-6.95, -3.12, 29.61], [-8.51, -2.36, 27.93], [-7.84, -4.65, 27.93], [-1.41, -3.89, 26.22], [-6.96, -3.13, 26.22], [-8.49, -2.34, 24.59], [-7.88, -4.67, 24.53], [-1.3, -3.69, 22.8], [-7.05, -3.14, 22.82], [-8.27, -2.39, 20.86], [-8.03, -4.75, 20.99]], "largest_force_eV_per_A": 0.041}, "notes_on_the_results": {"warnings": ["HfTe₅ has few states at its Fermi level, which its faces, strain or doping can therefore move, and it's calculated without spin–orbit coupling. On this k-mesh its slab shows a gap of 0.11 eV, within which that level is unsure, and the standard errors allow half of it.", "The joined cell has rearranged, moving an atom of Te in HfTe₅ by 2.1 Å, and another search could end elsewhere.", "The crystals have begun to react or mix, and the values include that. These atoms have lost at least half of their shortest bonds to their own crystal, and are bonded to the other: 1 Te of HfTe₅ (from Hf to Ni).", "In the joined cell, through much of the slab of HfTe₅, some distances between neighbours have changed by about 0.4 Å beyond any strain, so it may no longer have the structure that is named."]}, "run_times": ["structure search with the learned potential PET-MAD and D3 (192 atoms): 391 s on 16 vCPUs (Intel Xeon).", "r²SCAN+rVV10 relaxation of a slab in our DFT code, 5 runs (48 to 192 atoms): 61 to 1,090 s each on 16 vCPUs (AMD EPYC).", "r²SCAN+rVV10 single point of a slab in our DFT code, 4 runs (144 to 192 atoms): 383 to 792 s each on 60 vCPUs (Intel Xeon).", "r²SCAN+rVV10 single point of a slab in our DFT code (48 atoms): 241 s on 16 vCPUs (Intel Xeon)."]}